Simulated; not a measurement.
{"formula": "La4SeS5", "space_group": "Immm", "property": "large polarons", "method": {"name": "r²SCAN+rVV10, by Fröhlich's model and Feynman's solution of it, from the band masses, the Born charges and the vibrations at Γ, with the response to a field in r²SCAN", "program": "dft", "known_error": "In our tests on six simple semiconductors and halides, the electrons' coupling lay within 20% of the value that follows from measurements in five (listed by Devreese, arXiv:cond-mat/0004497) and was half of it in CuCl (whose measured phonon we took from memory), and holes, edges of d or f bands and compounds of Pb, Bi or Po weren't tested."}, "notes": ["Spin–orbit coupling is left out. Where an edge is made of the levels of Se, other than s levels, it can change that carrier's mass severalfold, and the other values change with the mass.", "Masses are in electron masses, at the polar phonons' energy from each band edge, and α is the Fröhlich coupling. The model leaves out short-range forces, which can trap a carrier whatever its α.", "Here k is in the reciprocal vectors of the cell that is given.", "The remaining notes are on the crystal's structure and ground state.", "The gap in r²SCAN+rVV10 is typically 20 to 30% too narrow, by our tests."], "caution": "Some of these results are doubtful; see the notes after them.", "structure": {"cell": {"a": 4.342, "b": 7.987, "c": 16.594}, "sites": [["La", "4g", 0, 0.2378, 0], ["La", "4i", 0, 0, 0.2885], ["Se", "2c", 0.5, 0.5, 0], ["S", "2b", 0, 0.5, 0.5], ["S", "8l", 0, 0.2698, 0.1679]], "relaxed_in": "r²SCAN+rVV10", "starting_structure": "a calculated one from the Alexandria database"}, "values": {"electron_frohlich_coupling": 2.02, "electron_polaron_binding_meV": 64, "electron_polaron_mass_m_e": 0.87, "hole_frohlich_coupling": null, "hole_polaron_binding_meV": null, "hole_polaron_mass_m_e": null, "mean_longitudinal_polar_phonon_meV": 31}, "ground_state": {"method": "r²SCAN+rVV10", "program": "dft", "energy_above_hull_meV_per_atom": 107, "magnetic_order": "none"}, "notes_on_the_results": {"notes": ["ε∞ is 5.94 and ε₀ is 17.8, and 1/ε∞ − 1/ε₀, as a mean over directions, is 0.112. The longitudinal polar modes that screen most lie between 12 and 40 meV. One mean stands for them only roughly.", "Electrons, at the zone-boundary point k = (0, 0, 1): the conductivity mass is 0.49, and α uses ⟨√m⟩² = 0.69. Summed over the polar modes, α is 2.02, and with a mean phonon of 31 meV the length √(ħ/2mω) is 13.4 Å. The polaron is bound by 63.7 meV, and its mass is 0.87. With the band's anisotropy, the coupling is taken to add to the polaron's mass as α = 2.81 would in a round band. By direction and band, the masses run from about 0.32 to 17 or more, so one mass stands for them only roughly.", "Holes, at Γ: the conductivity mass is 0.78, and α uses ⟨√m⟩² = 1.1. Summed over the polar modes, α is 2.56, and with a mean phonon of 31 meV the length √(ħ/2mω) is 10.5 Å. The polaron is bound by 82.5 meV, and its mass is 2.1. With the band's anisotropy, the coupling is taken to add to the polaron's mass as α = 4.11 would in a round band. By direction and band, the masses run from about 0.31 to 11 or more, so one mass stands for them only roughly. None of these numbers for the holes counts as a value, since in r²SCAN+rVV10 another valley at a point near k = (0.36, 0, 1), or a flat stretch of the band, lies within 0.05 eV of their edge, and the model leaves that out.", "With so narrow a calculated gap, ε∞ and a light band's mass can be far off, and the polarons' values with them."]}, "run_times": {"this_property": ["r²SCAN+rVV10 finite-difference Γ-point phonons with their ground state (10 atoms, 80 k-points): 89 s on 16 vCPUs (Intel Xeon).", "r²SCAN DFPT permittivity and Born charges with their ground state (10 atoms, 80 k-points, further k-points of its own for the field's response): 37 s on 16 vCPUs (Intel Xeon).", "r²SCAN+rVV10 single point with band energies, 2 runs (10 atoms, 40 k-points, bands at 56 k-points): 8 to 10 s each on 16 vCPUs (Intel Xeon).", "r²SCAN+rVV10 single point with band energies, 3 runs (10 atoms, 40 k-points): from 12 s (bands at 7 k-points) to 19 s (bands at 10 k-points) on 4 vCPUs (Intel Xeon), summing to 48 s.", "Together these used 42 vCPU-minutes."]}}